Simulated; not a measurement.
{"formula": "LiTlMoCl6", "space_group": "C2", "property": "electric field gradients and quadrupole couplings", "method": {"name": "r²SCAN+U+rVV10 (U = 2.7 eV on Mo)", "program": "dft", "known_error": "In our tests on 74 crystals, none a known magnet or with a U, 83 quadrupole couplings lay typically 10% from the measured ones, but small ones can be far off, and in four salts with nearly degenerate d orbitals Fe's Mössbauer splittings were mostly 1.6 to 3 times too large."}, "notes": ["The gradients are for atoms at rest. Vzz is the tensor's principal value of largest size. A coupling is the size of eQVzz/h, for the isotope's tabulated quadrupole moment Q (Stone, IAEA, INDC(NDS)-0833, 2021). A site's number counts its element's sites in the structure's order.", "Spin–orbit coupling is left out, which can move the gradients at and beside Tl. In our tests it moved some heavy elements' by next to nothing, and Bi's in Bi₂Se₃ by over half.", "We haven't compared a gradient at Tl with measurement, so the known error doesn't cover it.", "The gradients are those of the magnetic state, whose order, uneven filling of the orbitals or slight distortion can give a site a gradient or an asymmetry that the structure's symmetry forbids. Where it makes a site's atoms differ, the largest is given. An NQR line leaves out the hyperfine field of that order, which would split it.", "The remaining notes are on the crystal's structure and ground state.", "r²SCAN+U+rVV10 can choose the wrong magnetic order, or give one to a crystal that really has none.", "With a U, an order of the d orbitals can distort a crystal far more than it really does."], "caution": "The crystal's structure or ground state is in some doubt; see the notes after the results.", "structure": {"cell": {"a": 6.485, "b": 11.06, "c": 6.738, "beta": 91.35}, "sites": [["Li", "2a", 0, 0, 0], ["Tl", "2b", 0, 0.324, 0.5], ["Mo", "2a", 0, 0.6593, 0], ["Cl", "4c", 0.1279, 0.8231, 0.2048], ["Cl", "4c", 0.179, 0.5218, 0.2102], ["Cl", "4c", 0.1986, 0.1472, 0.2072]], "relaxed_in": "r²SCAN+U+rVV10 (U = 2.7 eV on Mo)", "starting_structure": "a calculated one from the Alexandria database"}, "values": {"sites": {"Li": {"Vzz_1e21_V_per_m2": 0.035, "asymmetry": 0.2, "isotope": "7Li", "quadrupole_coupling_size_MHz": 0.034, "highest_NQR_line_MHz": 0.017}, "Tl": {"Vzz_1e21_V_per_m2": -4.86, "asymmetry": 0.6}, "Mo": {"Vzz_1e21_V_per_m2": -13.8, "asymmetry": 0.23, "isotope": "95Mo", "quadrupole_coupling_size_MHz": 7.35, "highest_NQR_line_MHz": 2.18}, "Cl1": {"Vzz_1e21_V_per_m2": 12.8, "asymmetry": 0.52, "Vzz_axis": "towards a neighbouring Mo", "isotope": "35Cl", "quadrupole_coupling_size_MHz": 25.3, "highest_NQR_line_MHz": 13.2}, "Cl2": {"Vzz_1e21_V_per_m2": 10.9, "asymmetry": 0.56, "Vzz_axis": "towards a neighbouring Mo", "isotope": "35Cl", "quadrupole_coupling_size_MHz": 21.6, "highest_NQR_line_MHz": 11.4}, "Cl3": {"Vzz_1e21_V_per_m2": 12.6, "asymmetry": 0.24, "Vzz_axis": "towards a neighbouring Mo", "isotope": "35Cl", "quadrupole_coupling_size_MHz": 24.9, "highest_NQR_line_MHz": 12.6}}}, "ground_state": {"method": "r²SCAN+U+rVV10", "program": "dft", "energy_above_hull_meV_per_atom": 65, "magnetic_order": "ferromagnetic", "kind_of_order_is_decided_in_this_method": false}, "notes_on_the_results": {"notes": ["By Löwdin's projections, Cl1's p orbital along the axis of Vzz holds 1.66 electrons, and the two across it 1.89 each on average; Cl2's p orbital along the axis of Vzz holds 1.67 electrons, and the two across it 1.87 each on average; Cl3's p orbital along the axis of Vzz holds 1.68 electrons, and the two across it 1.90 each on average. These counts move charge from anions to cations, so they compare only between sites with like neighbours, and to about 0.03 electron. In our tests such counts followed large changes of a gradient, but not always those of about 10%.", "The remaining notes are on the crystal's structure and ground state.", "The crystal's relaxation began in space group P312 with 9 atoms in the primitive cell, and didn't keep that symmetry.", "The magnetic order is undecided, since the lowest states are too close to rank with confidence.", "The gap depends on the order: in r²SCAN+U+rVV10 and on the same k-points, another state, with opposed spins and no net moment, has a gap that is 0.23 eV wider.", "The electrons with a U may settle in several states, and this is the lowest that a search found in this cell.", "The gap in r²SCAN+U+rVV10 may be too narrow, but a U on Mo or W can also open a gap in a crystal that is really a metal."]}, "run_times": {"this_property": ["r²SCAN+U+rVV10 single point with electric field gradients (9 atoms, 192 k-points, spin-polarised): 35 s on 16 vCPUs (Intel Xeon).", "r²SCAN+U+rVV10 single point (9 atoms, 192 k-points, spin-polarised): 45 s on 16 vCPUs (Intel Xeon).", "Together these used 21 vCPU-minutes."]}}